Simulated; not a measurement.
{"material": "Si₀.₇₅Ge₀.₂₅/Si₀.₁₅₆₂₅Ge₀.₈₄₃₇₅ on Si₀.₇₅Ge₀.₂₅(001)", "family": "junctions of silicon, germanium and tin", "design": {"substrate": "Si0.75Ge0.25", "face": "001", "first": "Si0.75Ge0.25", "second": "Si0.15625Ge0.84375"}, "junction": "Si₀.₇₅Ge₀.₂₅/Si₀.₁₅₆₂₅Ge₀.₈₄₃₇₅ on Si₀.₇₅Ge₀.₂₅(001)", "substrate": "Si0.75Ge0.25", "face": "001", "method": "VASP. Each layer is strained to the substrate's lattice and relaxed in r²SCAN+rVV10. Its band edges are HSE06's, plus the shift that spin–orbit coupling gives the valence edge in r²SCAN. A superlattice of the two, relaxed in r²SCAN, lines them up. An alloy's conduction edge is the centre of its lowest unfolded valley. Its valence edge comes from the centre of its cell's three top levels, split again by the standard three-band formula, with its parents' calculated splitting under this strain and the cell's own strength of spin–orbit coupling.", "check_against_measurements": {"summary": "Against 19 measured junctions on (001), the barrier for holes missed by 0.10 eV on average, which passed narrowly. Most were measured by only one laboratory each, 17 have pure silicon as one side, and only three differ in tin, by up to 10%. The four barriers for electrons all join silicon to alloys with at most 35% germanium, so those in germanium-rich or tin alloys are unchecked, as are junctions of germanium with its tin alloys, the (110) face and the gaps.", "properties": {"barrier for holes": {"bar": "met", "least_change_taken_as_resolved": "0.2 eV"}, "barrier for electrons": {"bar": "missed, with only four measured junctions against the six needed, though those were 0.05 eV off on average", "least_change_taken_as_resolved": "0.2 eV"}}}, "limits": "The atoms are at rest and the interfaces abrupt. Each layer is taken as coherent and uniform, whether or not it could be grown so. This method's gaps are mostly too small, by up to about 0.3 eV in cubic III–V compounds, 0.5 in cubic II–VI ones and 0.9 in ZnO, so it can close a narrow gap that is really open. Against the centre of the top levels in cells of 256 atoms, in r²SCAN without spin–orbit coupling, an alloy's valence edge was mostly within 0.04 eV, but up to 0.12 too low in alloys of very unlike anions, whose highest, partly localised level lay up to 0.18 above it. The small cell also mixes the valleys, so the conduction edge can lie 0.3 eV above the cell's lowest level, and is then uncertain by about 0.1.", "definition": "A barrier is the step in energy that a carrier meets in passing from the first layer into the second, as the mean of the superlattice's two interfaces. For electrons it is the second layer's conduction edge less the first's, and for holes the first layer's valence edge less the second's.", "barriers_eV": {"HSE06": {"electrons": 0.27, "holes": -0.57}, "HSE06 with spin–orbit coupling": {"electrons": 0.27, "holes": -0.617}}, "alignment_as_calculated": "of type II, with electrons in the first layer and holes in the second, whose edges lie 0.40 eV apart", "first_layer": {"material": "Si0.75Ge0.25", "cell": "one special quasirandom structure of 32 atoms", "unstrained_a_by_Vegards_law_A": 5.486, "mean_strain_in_plane_percent": 0.0, "strain_along_growth_axis_percent": -0.18, "mean_tensile_stress_in_plane_GPa": 0.2, "mean_bond_lengths_A": {"Ge–Ge": 2.429, "Si–Ge": 2.39, "Si–Si": 2.358}, "band_gap_eV": {"HSE06": 1.059, "HSE06 with spin–orbit coupling": 1.02}, "HSE06_valleys_above_conduction_edge_eV": {"Δ": [0.03, 0.04, 0.0], "X": [0.12, 0.16, 0.09], "L": [0.78, 0.79, 0.78, 0.79], "Γ": [2.09]}, "splitting_of_top_two_valence_bands_from_its_parents_under_this_strain_eV": 0.0, "small_cells_own_highest_level_above_the_valence_edge_eV": 0.005, "structure_before_relaxing": {"cell_A": [[7.758, 0.0, 0.0], [0.0, 7.758, 0.0], [0.0, 0.0, 10.972]], "symbols": ["Si", "Si", "Si", "Ge", "Ge", "Si", "Si", "Si", "Si", "Si", "Si", "Si", "Ge", "Si", "Ge", "Si", "Si", "Si", "Si", "Si", "Ge", "Si", "Si", "Si", "Si", "Ge", "Ge", "Si", "Si", "Ge", "Si", "Si"], "positions_A": [[0.0, 0.0, 0.686], [1.94, 0.0, 2.057], [1.94, 1.94, 3.429], [0.0, 1.94, 4.8], [0.0, 0.0, 6.172], [1.94, 0.0, 7.543], [1.94, 1.94, 8.915], [0.0, 1.94, 10.286], [0.0, 3.879, 0.686], [1.94, 3.879, 2.057], [1.94, 5.819, 3.429], [0.0, 5.819, 4.8], [0.0, 3.879, 6.172], [1.94, 3.879, 7.543], [1.94, 5.819, 8.915], [0.0, 5.819, 10.286], [3.879, 0.0, 0.686], [5.819, 0.0, 2.057], [5.819, 1.94, 3.429], [3.879, 1.94, 4.8], [3.879, 0.0, 6.172], [5.819, 0.0, 7.543], [5.819, 1.94, 8.915], [3.879, 1.94, 10.286], [3.879, 3.879, 0.686], [5.819, 3.879, 2.057], [5.819, 5.819, 3.429], [3.879, 5.819, 4.8], [3.879, 3.879, 6.172], [5.819, 3.879, 7.543], [5.819, 5.819, 8.915], [3.879, 5.819, 10.286]]}, "structure_after_relaxing": {"cell_A": [[7.758, 0.0, 0.0], [0.0, 7.758, 0.0], [0.0, 0.0, 10.953]], "symbols": ["Si", "Si", "Si", "Ge", "Ge", "Si", "Si", "Si", "Si", "Si", "Si", "Si", "Ge", "Si", "Ge", "Si", "Si", "Si", "Si", "Si", "Ge", "Si", "Si", "Si", "Si", "Ge", "Ge", "Si", "Si", "Ge", "Si", "Si"], "positions_A": [[0.004, 0.008, 0.691], [1.947, -0.003, 2.044], [1.967, 1.939, 3.381], [0.002, 1.931, 4.744], [0.004, -0.018, 6.189], [1.944, 0.024, 7.559], [1.944, 1.939, 8.907], [0.011, 1.937, 10.267], [0.024, 3.873, 0.664], [1.943, 3.882, 2.037], [1.944, 5.82, 3.403], [0.031, 5.826, 4.774], [0.025, 3.896, 6.16], [1.967, 3.855, 7.538], [1.947, 5.819, 8.914], [-0.016, 5.822, 10.293], [3.875, 0.003, 0.685], [5.811, 0.023, 2.03], [5.79, 1.919, 3.407], [3.874, 1.955, 4.767], [3.875, 0.006, 6.167], [5.814, -0.003, 7.576], [5.816, 1.92, 8.933], [3.87, 1.933, 10.272], [3.856, 3.877, 0.659], [5.816, 3.854, 2.023], [5.815, 5.84, 3.431], [3.848, 5.802, 4.793], [3.855, 3.872, 6.14], [5.789, 3.883, 7.554], [5.812, 5.839, 8.94], [3.896, 5.826, 10.298]]}}, "second_layer": {"material": "Si0.15625Ge0.84375", "cell": "one special quasirandom structure of 32 atoms", "unstrained_a_by_Vegards_law_A": 5.616, "mean_strain_in_plane_percent": -2.31, "strain_along_growth_axis_percent": 1.59, "mean_tensile_stress_in_plane_GPa": -3.6, "mean_bond_lengths_A": {"Ge–Ge": 2.42, "Si–Ge": 2.381, "Si–Si": 2.346}, "band_gap_eV": {"HSE06": 0.759, "HSE06 with spin–orbit coupling": 0.673}, "HSE06_valleys_above_conduction_edge_eV": {"Δ": [0.0, 0.0, 0.36], "X": [0.14, 0.15, 0.48], "L": [0.18, 0.2, 0.19, 0.2], "Γ": [0.82]}, "splitting_of_top_two_valence_bands_from_its_parents_under_this_strain_eV": 0.125, "small_cells_own_highest_level_above_the_valence_edge_eV": -0.001, "structure_before_relaxing": {"cell_A": [[7.758, 0.0, 0.0], [0.0, 7.758, 0.0], [0.0, 0.0, 11.482]], "symbols": ["Si", "Ge", "Ge", "Ge", "Si", "Ge", "Ge", "Ge", "Ge", "Ge", "Ge", "Ge", "Si", "Ge", "Ge", "Ge", "Ge", "Ge", "Si", "Si", "Ge", "Ge", "Ge", "Ge", "Ge", "Ge", "Ge", "Ge", "Ge", "Ge", "Ge", "Ge"], "positions_A": [[0.0, 0.0, 0.718], [1.94, 0.0, 2.153], [1.94, 1.94, 3.588], [0.0, 1.94, 5.023], [0.0, 0.0, 6.459], [1.94, 0.0, 7.894], [1.94, 1.94, 9.329], [0.0, 1.94, 10.764], [0.0, 3.879, 0.718], [1.94, 3.879, 2.153], [1.94, 5.819, 3.588], [0.0, 5.819, 5.023], [0.0, 3.879, 6.459], [1.94, 3.879, 7.894], [1.94, 5.819, 9.329], [0.0, 5.819, 10.764], [3.879, 0.0, 0.718], [5.819, 0.0, 2.153], [5.819, 1.94, 3.588], [3.879, 1.94, 5.023], [3.879, 0.0, 6.459], [5.819, 0.0, 7.894], [5.819, 1.94, 9.329], [3.879, 1.94, 10.764], [3.879, 3.879, 0.718], [5.819, 3.879, 2.153], [5.819, 5.819, 3.588], [3.879, 5.819, 5.023], [3.879, 3.879, 6.459], [5.819, 3.879, 7.894], [5.819, 5.819, 9.329], [3.879, 5.819, 10.764]]}, "structure_after_relaxing": {"cell_A": [[7.758, 0.0, 0.0], [0.0, 7.758, 0.0], [0.0, 0.0, 11.41]], "symbols": ["Si", "Ge", "Ge", "Ge", "Si", "Ge", "Ge", "Ge", "Ge", "Ge", "Ge", "Ge", "Si", "Ge", "Ge", "Ge", "Ge", "Ge", "Si", "Si", "Ge", "Ge", "Ge", "Ge", "Ge", "Ge", "Ge", "Ge", "Ge", "Ge", "Ge", "Ge"], "positions_A": [[-0.005, 0.009, 0.725], [1.911, 0.005, 2.129], [1.953, 1.936, 3.593], [-0.027, 1.939, 5.015], [-0.003, 0.005, 6.414], [1.918, 0.008, 7.812], [1.929, 1.936, 9.265], [0.0, 1.913, 10.718], [-0.005, 3.871, 0.723], [1.938, 3.875, 2.151], [1.926, 5.823, 3.571], [-0.0, 5.819, 5.038], [-0.003, 3.874, 6.413], [1.914, 3.871, 7.817], [1.932, 5.822, 9.26], [-0.005, 5.846, 10.725], [3.883, 0.003, 0.72], [5.846, 0.031, 2.151], [5.807, 1.934, 3.592], [3.903, 1.934, 4.963], [3.884, 0.03, 6.39], [5.841, 0.003, 7.817], [5.83, 1.936, 9.265], [3.879, 1.939, 10.686], [3.884, 3.876, 0.72], [5.82, 3.848, 2.175], [5.832, 5.823, 3.57], [3.88, 5.823, 4.985], [3.884, 3.848, 6.389], [5.846, 3.876, 7.823], [5.826, 5.822, 9.259], [3.883, 5.819, 10.692]]}}, "superlattice_before_relaxing": {"cell_A": [[7.758, 0.0, 0.0], [0.0, 7.758, 0.0], [0.0, 0.0, 33.544]], "symbols": ["Si", "Si", "Si", "Ge", "Ge", "Si", "Si", "Si", "Si", "Si", "Si", "Si", "Ge", "Si", "Ge", "Si", "Si", "Si", "Si", "Si", "Ge", "Si", "Si", "Si", "Si", "Ge", "Ge", "Si", "Si", "Ge", "Si", "Si", "Si", "Si", "Si", "Ge", "Si", "Si", "Si", "Si", "Si", "Si", "Si", "Si", "Si", "Ge", "Ge", "Si", "Si", "Ge", "Ge", "Ge", "Si", "Ge", "Ge", "Ge", "Ge", "Ge", "Ge", "Ge", "Si", "Ge", "Ge", "Ge", "Ge", "Ge", "Si", "Si", "Ge", "Ge", "Ge", "Ge", "Ge", "Ge", "Ge", "Ge", "Ge", "Ge", "Ge", "Ge", "Si", "Ge", "Ge", "Ge", "Ge", "Ge", "Ge", "Ge", "Ge", "Ge", "Si", "Si", "Ge", "Ge", "Ge", "Ge"], "positions_A": [[0.004, 0.008, 0.691], [1.947, 7.756, 2.044], [1.967, 1.939, 3.381], [0.002, 1.931, 4.744], [0.004, 7.74, 6.189], [1.944, 0.024, 7.559], [1.944, 1.939, 8.907], [0.011, 1.937, 10.267], [0.024, 3.873, 0.664], [1.943, 3.882, 2.037], [1.944, 5.82, 3.403], [0.031, 5.826, 4.774], [0.025, 3.896, 6.16], [1.967, 3.855, 7.538], [1.947, 5.819, 8.914], [7.742, 5.822, 10.293], [3.875, 0.003, 0.685], [5.811, 0.023, 2.03], [5.79, 1.919, 3.407], [3.874, 1.955, 4.767], [3.875, 0.006, 6.167], [5.814, 7.755, 7.576], [5.816, 1.92, 8.933], [3.87, 1.933, 10.272], [3.856, 3.877, 0.659], [5.816, 3.854, 2.023], [5.815, 5.84, 3.431], [3.848, 5.802, 4.793], [3.855, 3.872, 6.14], [5.789, 3.883, 7.554], [5.812, 5.839, 8.94], [3.896, 5.826, 10.298], [0.004, 0.008, 11.643], [1.947, 7.756, 12.996], [1.967, 1.939, 14.334], [0.002, 1.931, 15.697], [0.024, 3.873, 11.617], [1.943, 3.882, 12.99], [1.944, 5.82, 14.356], [0.031, 5.826, 15.727], [3.875, 0.003, 11.638], [5.811, 0.023, 12.983], [5.79, 1.919, 14.359], [3.874, 1.955, 15.719], [3.856, 3.877, 11.612], [5.816, 3.854, 12.975], [5.815, 5.84, 14.383], [3.848, 5.802, 15.746], [7.753, 0.009, 17.153], [1.911, 0.005, 18.558], [1.953, 1.936, 20.022], [7.731, 1.939, 21.444], [7.755, 0.005, 22.843], [1.918, 0.008, 24.24], [1.929, 1.936, 25.694], [0.0, 1.913, 27.147], [7.753, 3.871, 17.152], [1.938, 3.875, 18.579], [1.926, 5.823, 20.0], [7.758, 5.819, 21.467], [7.755, 3.874, 22.842], [1.914, 3.871, 24.246], [1.932, 5.822, 25.688], [7.754, 5.846, 27.154], [3.883, 0.003, 17.149], [5.846, 0.031, 18.58], [5.807, 1.934, 20.021], [3.903, 1.934, 21.392], [3.884, 0.03, 22.819], [5.841, 0.003, 24.246], [5.83, 1.936, 25.694], [3.879, 1.939, 27.115], [3.884, 3.876, 17.149], [5.82, 3.848, 18.604], [5.832, 5.823, 19.999], [3.88, 5.823, 21.413], [3.884, 3.848, 22.818], [5.846, 3.876, 24.252], [5.826, 5.822, 25.688], [3.883, 5.819, 27.12], [7.753, 0.009, 28.564], [1.911, 0.005, 29.968], [1.953, 1.936, 31.433], [7.731, 1.939, 32.855], [7.753, 3.871, 28.562], [1.938, 3.875, 29.99], [1.926, 5.823, 31.41], [7.758, 5.819, 32.877], [3.883, 0.003, 28.559], [5.846, 0.031, 29.99], [5.807, 1.934, 31.432], [3.903, 1.934, 32.802], [3.884, 3.876, 28.56], [5.82, 3.848, 30.014], [5.832, 5.823, 31.409], [3.88, 5.823, 32.824]]}, "superlattice_after_relaxing": {"cell_A": [[7.758, 0.0, 0.0], [0.0, 7.758, 0.0], [0.0, 0.0, 33.544]], "symbols": ["Si", "Si", "Si", "Ge", "Ge", "Si", "Si", "Si", "Si", "Si", "Si", "Si", "Ge", "Si", "Ge", "Si", "Si", "Si", "Si", "Si", "Ge", "Si", "Si", "Si", "Si", "Ge", "Ge", "Si", "Si", "Ge", "Si", "Si", "Si", "Si", "Si", "Ge", "Si", "Si", "Si", "Si", "Si", "Si", "Si", "Si", "Si", "Ge", "Ge", "Si", "Si", "Ge", "Ge", "Ge", "Si", "Ge", "Ge", "Ge", "Ge", "Ge", "Ge", "Ge", "Si", "Ge", "Ge", "Ge", "Ge", "Ge", "Si", "Si", "Ge", "Ge", "Ge", "Ge", "Ge", "Ge", "Ge", "Ge", "Ge", "Ge", "Ge", "Ge", "Si", "Ge", "Ge", "Ge", "Ge", "Ge", "Ge", "Ge", "Ge", "Ge", "Si", "Si", "Ge", "Ge", "Ge", "Ge"], "positions_A": [[-0.001, 0.011, 0.724], [1.956, 7.766, 2.046], [1.972, 1.938, 3.395], [0.002, 1.932, 4.75], [0.004, 7.738, 6.196], [1.945, 0.024, 7.57], [1.945, 1.941, 8.917], [0.012, 1.939, 10.274], [0.027, 3.869, 0.691], [1.953, 3.872, 2.041], [1.953, 5.82, 3.398], [0.035, 5.827, 4.77], [0.027, 3.9, 6.165], [1.968, 3.855, 7.546], [1.948, 5.818, 8.923], [7.743, 5.821, 10.3], [3.881, 0.029, 0.679], [5.803, 0.023, 2.041], [5.786, 1.921, 3.413], [3.876, 1.956, 4.78], [3.876, 0.006, 6.178], [5.815, 7.755, 7.587], [5.816, 1.921, 8.944], [3.869, 1.935, 10.285], [3.854, 3.852, 0.645], [5.807, 3.855, 2.023], [5.807, 5.839, 3.438], [3.844, 5.802, 4.804], [3.854, 3.873, 6.149], [5.79, 3.884, 7.563], [5.812, 5.839, 8.952], [3.896, 5.825, 10.311], [0.007, 0.008, 11.642], [1.941, 7.753, 13.003], [1.96, 1.936, 14.337], [0.006, 1.907, 15.721], [0.025, 3.874, 11.625], [1.938, 3.887, 13.005], [1.934, 5.824, 14.376], [0.023, 5.848, 15.766], [3.873, 0.003, 11.647], [5.817, 0.026, 12.977], [5.798, 1.909, 14.365], [3.872, 1.933, 15.705], [3.855, 3.878, 11.631], [5.822, 3.854, 12.99], [5.825, 5.852, 14.385], [3.856, 5.824, 15.736], [7.764, -0.01, 17.14], [1.915, 0.007, 18.55], [1.952, 1.937, 20.011], [7.726, 1.94, 21.426], [7.754, 0.004, 22.826], [1.915, 0.009, 24.228], [1.925, 1.936, 25.687], [-0.002, 1.914, 27.149], [7.756, 3.889, 17.13], [1.942, 3.871, 18.56], [1.931, 5.82, 19.984], [7.756, 5.818, 21.447], [7.753, 3.874, 22.826], [1.911, 3.87, 24.233], [1.929, 5.822, 25.68], [7.752, 5.845, 27.153], [3.872, 0.008, 17.117], [5.842, 0.028, 18.552], [5.805, 1.934, 19.995], [3.907, 1.935, 21.375], [3.884, 0.033, 22.806], [5.844, 0.004, 24.235], [5.832, 1.937, 25.686], [3.88, 1.941, 27.108], [3.88, 3.87, 17.106], [5.815, 3.849, 18.575], [5.827, 5.823, 19.978], [3.881, 5.822, 21.403], [3.885, 3.846, 22.806], [5.848, 3.875, 24.24], [5.828, 5.822, 25.679], [3.884, 5.817, 27.112], [7.748, 0.008, 28.566], [1.915, 0.003, 29.958], [1.961, 1.926, 31.428], [7.741, 1.932, 32.844], [7.752, 3.872, 28.572], [1.942, 3.877, 29.998], [1.932, 5.833, 31.414], [7.762, 5.826, 32.878], [3.886, 0.003, 28.552], [5.841, 0.032, 29.998], [5.799, 1.932, 31.446], [3.895, 1.928, 32.828], [3.884, 3.876, 28.559], [5.815, 3.846, 30.026], [5.826, 5.824, 31.423], [3.875, 5.831, 32.851]]}, "run_times": ["r²SCAN+rVV10 relaxation of a strained layer in VASP, 2 runs (32 atoms): 1,095 to 1,633 s each on 16 vCPUs (AMD EPYC, Intel Xeon).", "r²SCAN and HSE06 levels of a strained layer in VASP, 2 runs (32 atoms): 1,542 to 2,617 s each on 16 vCPUs (AMD EPYC).", "r²SCAN levels of a strained layer, without and with spin–orbit coupling, in VASP, 2 runs (32 atoms): 342 to 844 s each on 16 vCPUs (Intel Xeon).", "r²SCAN relaxation of the superlattice in VASP (96 atoms): 1,102 s on 60 vCPUs (AMD EPYC)."]}